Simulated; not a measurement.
{"material": "amorphous Ge₅Te₈₉Se₆", "nominal_atomic_percent": {"Ge": 5.0, "Se": 6.0, "Te": 89.0}, "how_its_cells_were_made": "A learned potential (a NEP) cooled 6 melts of about 100 atoms (starting temperature 1200 K) at 0.7 K/ps, under 0.3 GPa, and another, PET-MAD, annealed them. VASP, in r²SCAN+rVV10 without spin, then relaxed each glass's atoms and volume at 0 K. The melts were cooled under a load, which was chosen to bring six trial glasses near their measured densities. So fast a quench leaves more disorder than a real glass has, and the composition may really crystallise or unmix.", "cell": "Number 5 of 6. One cell's values scatter about the glass's.", "atoms_in_the_cell": {"Ge": 5, "Se": 6, "Te": 89}, "structure": {"method": "A learned potential's quench, last relaxed in r²SCAN+rVV10 by our DFT code.", "cubic_cell_side_angstrom": 15.314, "positions_angstrom": {"Ge": [[0.37, 9.54, 1.03], [14.46, 11.59, 3.44], [4.96, 7.43, 7.17], [11.28, 12.99, 3.47], [1.03, 14.9, 2.82]], "Se": [[1.65, 3.82, 13.73], [1.02, 11.5, 15.17], [3.22, 13.98, 2.17], [11.83, 13.18, 5.83], [4.94, 7.46, 9.51], [13.56, 9.93, 1.97]], "Te": [[4.51, 6.72, 0.36], [6.71, 13.0, 10.47], [4.18, 12.85, 11.75], [10.15, 6.26, 13.25], [7.48, 6.79, 7.07], [7.6, 10.3, 7.27], [4.54, 9.94, 6.37], [9.75, 10.62, 2.98], [6.66, 0.54, 12.75], [0.39, 0.97, 8.4], [5.01, 3.42, 6.43], [0.68, 14.76, 5.35], [7.04, 9.32, 3.23], [13.17, 6.98, 8.65], [1.41, 12.15, 8.46], [9.41, 14.82, 3.1], [6.8, 6.9, 12.59], [1.86, 6.0, 1.19], [2.91, 5.86, 6.62], [5.36, 13.16, 4.68], [5.7, 11.58, 2.32], [3.41, 10.65, 14.9], [15.23, 10.03, 11.68], [14.31, 2.99, 6.96], [11.68, 1.88, 8.48], [6.87, 10.66, 14.51], [5.05, 3.8, 3.33], [8.5, 12.77, 1.06], [7.87, 12.77, 5.71], [13.15, 10.98, 5.64], [3.53, 2.31, 0.13], [7.44, 8.01, 15.11], [10.99, 11.41, 10.28], [11.21, 3.15, 4.3], [1.67, 11.41, 4.06], [11.99, 1.51, 0.67], [13.49, 1.5, 4.68], [5.15, 13.93, 14.13], [3.36, 10.13, 8.96], [13.52, 15.13, 9.71], [8.38, 3.35, 7.99], [14.54, 10.48, 8.97], [7.71, 0.82, 6.95], [0.93, 6.89, 10.95], [13.56, 3.41, 14.64], [9.82, 1.1, 14.36], [7.26, 8.99, 10.73], [13.9, 13.82, 2.18], [5.94, 2.95, 13.96], [14.88, 7.44, 4.73], [1.97, 8.84, 2.99], [3.73, 9.62, 12.31], [10.42, 9.91, 7.62], [4.32, 3.12, 9.22], [3.34, 6.8, 12.47], [10.75, 8.68, 4.91], [10.17, 4.68, 10.98], [4.93, 0.59, 2.02], [1.07, 8.03, 6.93], [12.84, 5.9, 6.07], [10.39, 0.75, 5.98], [12.93, 9.45, 13.03], [13.43, 1.89, 12.31], [10.45, 6.41, 1.8], [0.28, 13.73, 11.23], [5.05, 6.6, 3.12], [12.84, 6.66, 13.73], [8.75, 4.43, 0.73], [12.7, 5.1, 2.68], [4.0, 14.33, 7.44], [9.86, 0.5, 10.27], [14.25, 14.25, 13.61], [10.49, 6.95, 9.36], [11.01, 12.44, 15.21], [1.71, 3.62, 4.16], [1.56, 1.81, 12.23], [7.84, 3.2, 3.06], [0.99, 2.09, 1.93], [13.56, 4.11, 10.58], [5.54, 0.12, 9.46], [6.85, 3.57, 10.26], [8.9, 10.75, 12.29], [2.84, 1.44, 5.89], [0.52, 7.57, 14.7], [8.74, 6.63, 4.56], [9.53, 13.42, 8.96], [1.42, 15.27, 14.4], [10.63, 14.11, 12.99], [0.97, 4.28, 9.94]]}}, "density": {"method": "The volume that VASP's r²SCAN+rVV10 gave after the learned potential's quench.", "known_error": "It was about 4% under the measured density in 32 chalcogenide glasses and films.", "g_per_cm3": 5.64}, "thermal_conductivity": {"method": "Calculated by the harmonic theory of Allen and Feldman, in r²SCAN+rVV10 without spin, by our plane-wave PAW DFT code. That relaxed the cell's atoms again at its volume, to 0.003 eV/Å, and found its force constants by perturbation theory, at 300 eV and Γ. They were interpolated to 4×4×4 wavevectors. The long-ranged forces of the Born charges are left out in this cell, where the filled and empty levels at that k-point, which may be a defect's, lie within 0.5 eV, and the levels there are smeared by 0.05 eV. A mode's diffusivity sums its couplings to the others by the heat flux, and we gave that sum's delta function a Gaussian's standard deviation of 0.25 meV, which is four spacings of the lower half of the modes. The modes have Bose–Einstein statistics, and the structure is frozen at every temperature. Anharmonicity, the long free paths of sound waves, any electrons' heat and a film's interfaces are left out.", "known_error": "It usually reads low, and it failed its check on changes. For about 35 chalcogenide glasses and films at room temperature, it gave a median of about 0.75 of the measured value, and 0.6 to 1.15 for eight in ten. Most bulk selenides read about 0.7, as did Ge₂Sb₂Te₅, the best-measured film, while one laboratory's films and two Te-rich glasses mostly read high. It followed the changes among bulk Ge–Ga–Se glasses, but among like tellurides it did worse than assuming none. Other temperatures are unchecked, and many such glasses soften or crystallise below 600 K.", "at_300_k_w_per_m_k": 0.132, "along_x_y_and_z_at_300_k_w_per_m_k": [0.136, 0.123, 0.137], "by_temperature_w_per_m_k": {"100 K": 0.126, "150 K": 0.129, "200 K": 0.131, "250 K": 0.131, "300 K": 0.132, "400 K": 0.132, "500 K": 0.132, "600 K": 0.132}}, "run_times": ["r²SCAN+rVV10 relaxation, perturbation theory and Allen–Feldman sums in our DFT code (100 atoms): 3,627 s on 16 vCPUs (AMD EPYC)."]}